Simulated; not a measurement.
{"formula": "Y5Rh2Ag", "space_group": "I4/mcm", "property": "electric field gradients and quadrupole couplings", "method": {"name": "r²SCAN", "program": "dft", "known_error": "In our tests on 74 crystals, 83 quadrupole couplings of various elements lay typically 10% from the measured ones, and within 25% four times in five, though small ones can be far off."}, "notes": ["The gradients are for atoms at rest. Vzz is the tensor's principal value of largest size. A site's number counts its element's sites in the structure's order."], "caution": "Some of these results are doubtful; see the notes after them.", "structure": {"cell": {"a": 7.666, "c": 13.531}, "sites": [["Y", "4c", 0, 0, 0], ["Y", "16l", 0.161, 0.661, 0.137], ["Rh", "8h", 0.3611, 0.8611, 0], ["Ag", "4a", 0, 0, 0.25]], "relaxed_in": "r²SCAN", "starting_structure": "a calculated one from the Alexandria database"}, "values": {"sites": {"Y1": {"Vzz_1e21_V_per_m2": 5.64, "asymmetry": 0.0}, "Y2": {"Vzz_1e21_V_per_m2": 0.61, "asymmetry": 0.47}, "Rh": {"Vzz_1e21_V_per_m2": -5.35, "asymmetry": 0.39}, "Ag": {"Vzz_1e21_V_per_m2": -1.4, "asymmetry": 0.0, "Vzz_axis": "along c (towards a neighbouring Y)"}}}, "ground_state": {"method": "r²SCAN", "program": "dft", "energy_above_hull_meV_per_atom": 5, "magnetic_order": "none"}, "notes_on_the_results": {"notes": ["By Löwdin's projections, Ag's d orbitals hold 9.75 electrons, and dxy + dx²−y² − (dxz + dyz)/2 − dz² is +0.01, with z along the axis of Vzz. These counts move charge from anions to cations, so they compare only between sites with like neighbours, and to about 0.03 electron. A positive imbalance makes Vzz more positive, but uneven p orbitals, which aren't counted, often outweigh it.", "At Y1, Y2 and Rh, a coarser mesh of k-points may change the gradient by up to a quarter, or by 0.04 × 10²¹ V/m² where it is small."]}, "run_times": {"this_property": ["r²SCAN single point with electric field gradients (16 atoms, 600 k-points): 22 s on 16 vCPUs (AMD EPYC).", "r²SCAN single point with electric field gradients (16 atoms, 245 k-points): 29 s on 4 vCPUs (AMD EPYC).", "r²SCAN single point (16 atoms, 245 k-points, spin-polarised): 1.9 min on 16 vCPUs (AMD EPYC).", "Together these used 38 vCPU-minutes."]}}